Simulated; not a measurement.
{"formula": "Sr3Ta6Si4O26", "space_group": "P-62m", "property": "point defect", "of": {"defect": "Ti on Ta's site"}, "method": {"name": "HSE06 supercell at one k-point, with the atoms held where r²SCAN left them after a search in PBEsol, and corrected for its size", "program": "VASP 6.6.1, with our DFT code for the band gap and the permittivities, and pydefect 0.10.1 for the correction", "known_error": "Only two deep acceptors' levels were checked, which were 0.06 and 0.13 eV deeper than measured; it binds localised holes less deeply than our study in r²SCAN, by up to 2 eV in the widest gaps."}, "notes": ["Charges from +3 to −2 were calculated, in a supercell of 117 atoms whose images lie 11.7 Å apart. There, at one mean-value k-point, away from Γ, VASP relaxed 20 defect structures with PBEsol, and then, with r²SCAN, the best at each charge that the defect held. A relaxation stops, often at its first step in the second functional, once it is predicted to gain under 4 meV more in the first or 8 meV in the second, and that gain is counted. One that runs out of steps may have up to 50 meV left. The size correction (after Kumagai and Oba) uses a static permittivity of 30 to 71 by axis.", "Only the nearest neighbours are listed, so longer bonds may be left out.", "In such a compound of Ta, HSE06's gap may be too wide as well as too narrow, and the levels' depths err with it.", "The remaining notes are on the crystal's structure and ground state.", "In a wide-gap oxide of Ti, V, Nb, Ta, Mo or W, the gap in r²SCAN is typically 0 to 15% below the measured edge of absorption, by our tests."], "caution": "Some of these results are doubtful; see the notes after them.", "values": {"host_band_gap_eV": 4.71, "stable_charges": null, "transition_levels": [{"charges": "+2/-1", "above_valence_band_eV": null, "below_conduction_band_eV": null}, {"charges": "-1/-2", "above_valence_band_eV": 4.62, "below_conduction_band_eV": 0.09}]}, "structure": {"cell": {"a": 8.932, "c": 7.633}, "sites": [["Sr", "3f", 0.3993, 0, 0], ["Ta", "6i", 0.7616, 0, 0.255], ["Si", "4h", "1/3", "2/3", 0.2891], ["O", "2d", "1/3", "2/3", 0.5], ["O", "3f", 0.7848, 0, 0], ["O", "3g", 0.713, 0, 0.5], ["O", "6i", 0.187, 0, 0.2713], ["O", "12l", 0.1774, 0.6868, 0.2061]], "relaxed_in": "r²SCAN", "starting_structure": "a measured one from the Crystallography Open Database"}, "ground_state": {"method": "r²SCAN", "program": "our DFT code", "energy_above_hull_meV_per_atom": 5, "magnetic_order": "none"}, "notes_on_the_results": {"notes": ["VASP then ran HSE06 on six of the defect's structures and on the perfect cell, with the atoms held. Those are the states that were stable in r²SCAN or might become so, with any other spin that lay lowest in PBEsol but that neither of the two could hold, and the hybrid hasn't tested any other charge. The valence-band top is the perfect cell's highest level, moved by r²SCAN's step from its k-point to the true top, and the gap of 4.7 eV is HSE06's by our DFT code. These values leave out spin–orbit coupling, which narrows the ground state's gap by 0.04 eV.", "The study in r²SCAN has these doubts. The closed shell at a charge of +1 came out unstable beside a stable open one, from whose structure it wasn't started. So a lower form or spin of it may have been missed, and its energy and levels aren't settled. By this method a hole also traps itself in the perfect crystal, by 1.05 eV, so no more than the rest of its depth binds it to the defect. The hybrid ran only on its structures, so a level beside a charge of +1 isn't settled here either.", "As the Fermi level rises through the gap, the defect's charge seems to go from +2 to −1, then −2. (+2/−1) isn't settled, and came out 1.20 eV above the valence-band top and 3.50 eV below the conduction-band bottom. It takes more than one electron at once (negative U), and there the charge +1 lies 0.21 eV higher and 0 lies 0.05 eV higher. (−1/−2) lies 4.62 eV above the valence-band top and 0.09 eV below the conduction-band bottom.", "Counting from the valence-band top, the study from r²SCAN's energies, in the same gap, has (+2/0) at 1.03 eV; (0/−1) at 1.30 eV. That study's energy at a charge of 0 isn't plain r²SCAN's, whose self-interaction tends to spread a carrier. The trapped hole's energy is taken from its orbital, as calculated in the same structure without that carrier. Not all of that study's levels are settled.", "At a charge of −1, it has 6 O at 1.88 to 2.01 Å, where Ta had 6 O at 1.92 to 2.04 Å. At a charge of −2, with one unpaired electron and 53% of the atoms' spin on one Ti, it has 6 O at 1.90 to 2.04 Å, where Ta had 6 O at 1.92 to 2.04 Å. At a charge of +2, with one unpaired electron and 92% of the atoms' spin on two O, it has 6 O at 1.76 to 2.10 Å, where Ta had 6 O at 1.92 to 2.04 Å, and lies 0.4 Å off the site, and one O atom has moved 1.0 Å off its site, and two O have formed a bond of 1.33 Å.", "At a charge of −2, HSE06 leaves a force of 1.4 eV/Å, net of any in the perfect cell, on an atom, so that state might gain up to some tenths of an eV by relaxing. With self-interaction taken out, the study in r²SCAN traps a hole 1.30 eV from the valence-band top, at a charge of 0. Methods can differ by half an eV or more on such a carrier, even on one structure.", "Where Ti has a partly filled d or f shell, its levels are less sure, since its structures and spins come from semilocal functionals, and a hybrid too can misplace such a shell. That near the conduction-band bottom, and at so high a charge, (−1/−2) may not lie in the gap at all, given the error of the correction for the cell's size."]}, "run_times": {"this_property": ["Our DFT code, HSE06 single point (39 atoms, 3×3×3 k-mesh): 2.5 min on 16 vCPUs (AMD EPYC).", "Our DFT code, r²SCAN single point with band energies (39 atoms, 4×4×4 k-mesh, bands at 4 k-points): 16 s on 16 vCPUs (AMD EPYC).", "Our DFT code, r²SCAN DFPT Γ-point phonons, permittivity and Born charges with their ground state (39 atoms, 3×3×3 k-mesh, further k-points of its own for the field's response): 2.7 min on 16 vCPUs (AMD EPYC).", "pydefect, finite-size charge corrections, 36 runs: 2 to 4 s each on 4 vCPUs (AMD EPYC), summing to 1.7 min.", "Its runs, timed or not, include those on the perfect crystal, and the semilocal search for the defect's structures."]}}